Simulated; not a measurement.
{"formula": "C7H7LiO4", "space_group": "P2_1/c", "property": "band gap under pressure", "method": {"name": "r²SCAN+rVV10, from cells of slightly less and more volume with the shape and atoms relaxed, at 0 K", "program": "dft", "known_error": "In our tests of r²SCAN on nine mostly stiff crystals without moments, the gap's dE/d ln V was on average 1.0 eV from the measured one and its dE/dP 7 meV per GPa, though a soft crystal's error per GPa can be many times that."}, "notes": ["Its molecules, chains or layers are only weakly bound to one another, so the modulus, and any slope per GPa, is rough.", "The remaining notes are on the crystal's structure and ground state.", "The gap in r²SCAN+rVV10 is typically 20 to 30% too narrow, by our tests."], "structure": {"cell": {"a": 12.871, "b": 4.673, "c": 12.708, "beta": 109.86}, "sites": [["Li", "4e", 0.0037, 0.0501, 0.3523], ["H", "4e", 0.0959, -0.0215, 0.8491], ["H", "4e", 0.142, 0.2192, 0.7897], ["H", "4e", 0.1816, 0.6048, 0.7142], ["H", "4e", 0.2864, 0.5833, 0.4201], ["H", "4e", 0.3888, 0.0628, 0.7808], ["H", "4e", 0.4401, 0.2303, 0.4696], ["H", "4e", 0.488, -0.034, 0.6497], ["C", "4e", 0.1549, 0.7183, 0.5386], ["C", "4e", 0.2509, 0.5212, 0.5711], ["C", "4e", 0.2837, 0.118, 0.1757], ["C", "4e", 0.309, 0.0347, 0.9982], ["C", "4e", 0.3673, 0.177, 0.7019], ["C", "4e", 0.3949, 0.2298, 0.0261], ["C", "4e", 0.4224, 0.1235, 0.6274], ["O", "4e", 0.0737, 0.1379, 0.7946], ["O", "4e", 0.1136, 0.7035, 0.938], ["O", "4e", 0.1165, 0.7061, 0.1145], ["O", "4e", 0.2353, 0.0538, 0.2519]], "relaxed_in": "r²SCAN+rVV10", "starting_structure": "a measured one from the Crystallography Open Database"}, "values": {"gap_slope_with_pressure_meV_per_GPa": -121, "gap_slope_with_log_volume_eV": 1.82, "least_direct_gap_slope_with_log_volume_eV": 1.84, "hydrostatic_bulk_modulus_GPa": 15.0}, "ground_state": {"method": "r²SCAN+rVV10", "program": "dft", "energy_above_hull_meV_per_atom": 133, "band_gap_eV": 3.45, "magnetic_order": "none"}, "notes_on_the_results": {"notes": ["With 2% less and more volume (steps of 0.02 in ln V), and the shape and atoms relaxed, the pressure changes by +0.33 and −0.27 GPa, which is a bulk modulus of 15.0 GPa. Each 1% of volume changes a by 0.60%, b by −0.09% and c by 0.26%, and the angles too.", "The r²SCAN+rVV10 gap changes by −37 meV when squeezed and by +36 meV when stretched, so dE/d ln V is 1.82 eV and dE/dP is −121.2 meV per GPa.", "The least direct gap changes by −37 meV when squeezed and by +37 meV when stretched, so its dE/d ln V is 1.84 eV and its dE/dP is −122.7 meV per GPa."]}, "run_times": {"this_property": ["r²SCAN+rVV10 relaxation in a fixed cell, 9 runs (76 atoms, 60 k-points): from 24 s (1 step) to 88 s (10 steps) on 16 vCPUs (AMD EPYC), summing to 8.8 min.", "r²SCAN+rVV10 single point with band energies, 3 runs (76 atoms, 16 k-points): from 14 s (bands at 18 k-points) to 18 s (bands at 26 k-points) on 16 vCPUs (AMD EPYC), summing to 49 s.", "Together these used 2.6 vCPU-hours."]}}